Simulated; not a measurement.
{"formula": "Ca4Mg3Ir2", "space_group": "C2/m", "property": "electric field gradients and quadrupole couplings", "method": {"name": "r²SCAN", "program": "dft", "known_error": "These runs use's own PAW data, which differ from the ground state's."}, "notes": ["The gradients are for atoms at rest. Vzz is the tensor's principal value of largest size. A coupling is the size of eQVzz/h, for the isotope's tabulated quadrupole moment Q (Stone, IAEA, INDC(NDS)-0833, 2021). A site's number counts its element's sites in the structure's order.", "Spin–orbit coupling is left out, which can move the gradients at and beside Ir. In our tests it moved some heavy elements' by next to nothing, and Bi's in Bi₂Se₃ by over half."], "caution": "Some of these results are doubtful; see the notes after them.", "values": {"sites": {"Ca1": {"Vzz_1e21_V_per_m2": -2.7, "asymmetry": 0.85, "isotope": "43Ca", "quadrupole_coupling_size_MHz": 2.66, "highest_NQR_line_MHz": 0.526}, "Ca2": {"Vzz_1e21_V_per_m2": -1.77, "asymmetry": 0.83, "isotope": "43Ca", "quadrupole_coupling_size_MHz": 1.74, "highest_NQR_line_MHz": 0.346}, "Mg1": {"Vzz_1e21_V_per_m2": 2.35, "asymmetry": 0.1, "isotope": "25Mg", "quadrupole_coupling_size_MHz": 11.3, "highest_NQR_line_MHz": 3.38}, "Mg2": {"Vzz_1e21_V_per_m2": 1.7, "asymmetry": 0.69, "isotope": "25Mg", "quadrupole_coupling_size_MHz": 8.17, "highest_NQR_line_MHz": 2.27}, "Ir": {"Vzz_1e21_V_per_m2": -11.1, "asymmetry": 0.94, "Vzz_axis": "at 60° to its shortest bond (to Mg)", "isotope": "191Ir", "quadrupole_coupling_size_MHz": 220, "highest_NQR_line_MHz": 125}}}, "structure": {"cell": {"a": 15.838, "b": 4.234, "c": 7.485, "beta": 109.65}, "sites": [["Ca", "4i", 0.2268, 0, 0.1623], ["Ca", "4i", 0.4205, 0, 0.6592], ["Mg", "2a", 0, 0, 0], ["Mg", "4i", 0.094, 0, 0.7222], ["Ir", "4i", 0.4007, 0, 0.0559]], "relaxed_in": "r²SCAN", "starting_structure": "a calculated one from the Alexandria database"}, "ground_state": {"method": "r²SCAN", "program": "dft", "energy_above_hull_meV_per_atom": 45, "magnetic_order": "none"}, "notes_on_the_results": {"notes": ["By Löwdin's projections in the DFT code, Ir's d orbitals hold 8.60 electrons, and dxy + dx²−y² − (dxz + dyz)/2 − dz² is +0.02, with z along the axis of Vzz. These counts move charge from anions to cations, so they compare only between sites with like neighbours, and to about 0.03 electron. A positive imbalance makes Vzz more positive, but uneven p orbitals, which aren't counted, often outweigh it.", "The gradient at Ir is less sure than the known error says.", "At Ca1, Ca2, Mg1 and Mg2, a coarser mesh of k-points may change the gradient by up to a quarter, or by 0.04 × 10²¹ V/m² where it is small.", "Where the asymmetry is near 1, Vzz's sign and axis say little."]}, "run_times": {"this_property": ["r²SCAN single point with electric field gradients (9 atoms, 1,760 k-points): 36 s on 16 vCPUs (Intel Xeon).", "r²SCAN single point with electric field gradients on a coarser k-mesh as a check (9 atoms, 972 k-points): 2.9 min on 4 vCPUs (Intel Xeon).", "r²SCAN single point (9 atoms, 432 k-points): 13 s on 16 vCPUs (AMD EPYC).", "Together these used 24 vCPU-minutes."]}}